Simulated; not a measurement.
{"formula": "Y4Mo4O11", "space_group": "Pbam", "property": "altermagnetism and spin splitting", "method": {"name": "r²SCAN+U (U = 2.7 eV on Mo)", "program": "dft", "known_error": "Its classing of a given order agreed with a second analysis for all 137 antiferromagnets in our tests, and r²SCAN overstated the largest splitting by 40% in the one metal that we set against photoemission (Yang et al., arXiv:2405.12575)."}, "notes": ["These values belong to the calculated collinear order, which may well not be the real one, and another order would have others.", "A mean splitting is over a k-mesh with points where symmetry allows no splitting, which in our tests made it typically 5% too low, and can hide most of a small one.", "The search can miss an order that alternates from cell to cell, which would be no altermagnet. In our tests on 166 altermagnets that such a search had put below all other sorts of order, a missed one cut that lead by over 25% in a quarter of them, and lay below the altermagnet in two.", "The remaining notes are on the crystal's structure and ground state.", "The gap in r²SCAN+U may be too narrow, but a U on Mo or W can also open a gap in a crystal that is really a metal.", "r²SCAN+U can choose the wrong magnetic order, or give one to a crystal that really has none."], "caution": "The crystal's structure or ground state is in some doubt; see the notes after the results.", "structure": {"cell": {"a": 10.779, "b": 16.025, "c": 5.792}, "sites": [["Y", "4g", 0.0804, 0.0977, 0], ["Y", "4g", 0.1785, 0.7752, 0], ["Y", "4h", 0.1015, 0.2356, 0.5], ["Y", "4h", 0.1112, 0.9207, 0.5], ["Mo", "4g", 0.0995, 0.4276, 0], ["Mo", "4h", 0.0946, 0.4329, 0.5], ["Mo", "8i", 0.1374, 0.5879, 0.2528], ["O", "4e", 0, 0, 0.2524], ["O", "4g", 0.0469, 0.6589, 0], ["O", "4g", 0.2364, 0.5205, 0], ["O", "4h", 0.0407, 0.6579, 0.5], ["O", "4h", 0.2377, 0.5198, 0.5], ["O", "8i", 0.0349, 0.8269, 0.251], ["O", "8i", 0.1946, 0.3593, 0.2585], ["O", "8i", 0.2271, 0.1748, 0.2375]], "relaxed_in": "r²SCAN+U (U = 2.7 eV on Mo)", "starting_structure": "a measured one from the Crystallography Open Database"}, "values": {"is_altermagnet": true, "largest_spin_moment_within_a_sphere_μB": 1.46, "wave_type": "d", "mean_splitting_in_the_top_1_eV_of_filled_states_eV": 0.003, "mean_splitting_in_the_bottom_1_eV_of_empty_states_eV": 0.003, "largest_splitting_in_those_filled_states_eV": 0.033, "is_clearly_below_other_sorts_of_order": false, "best_other_order_less_best_altermagnet_meV_per_magnetic_atom": 0.0}, "ground_state": {"method": "r²SCAN+U", "program": "dft", "energy_above_hull_meV_per_atom": 107, "magnetic_order": "antiferromagnetic"}, "notes_on_the_results": {"notes": ["In the calculated order, spins are opposed in all of the Mo3–Mo3 pairs at 2.86 Å and in all of the Mo1–Mo2 pairs at 2.90 Å. An element's sites are numbered as they come in the structure. The real crystal's pattern can be another.", "It is an altermagnet, of d-wave type. No translation or inversion takes one spin's atoms to the other's, but a twofold rotation does. So the two spins' bands are split, with a sign that changes across two surfaces through Γ. Of the orders that were searched, the best that isn't an altermagnet lies 42 meV per Mo higher. That compares the best order of each sort on the structure and k-points of the search's rougher runs, and so leaves out what each gains by relaxing. Some planes of its magnetic atoms lie 5.2 Å apart, and with the spins reversed in every other period across those it would be no altermagnet. With no atom moved, that order lies within 0.5 meV per Mo of it, which is too close to rank. The energy that is given for the best other order counts that one too.", "The splittings leave out spin–orbit coupling, and are between each band and the same band of the other spin at its k-point. The largest splitting found in the top 1 eV of the filled states is 0.033 eV, between −0.92 and −0.89 eV from the valence top, at a point near k = (0.27, 0, 0.14). Bands are paired in order of energy, which understates a splitting where they cross. Here k is in the reciprocal axes of the conventional cell.", "The remaining notes are on the crystal's structure and ground state.", "The lowest calculated mixture of competing phases rests on the fitted energy of Mo, with which that metal's compounds are usually off by 0.1 eV for each of its atoms, and seldom by over 0.3. Alloys and other metal-rich compounds of Mo are left out in r²SCAN+U, and one of them might lower the mixture.", "In its magnetic order, a distortion shifts atoms by up to 0.03 Å, which is averaged out in the structure that is given.", "A U works against bonds between atoms of Mo or W, and favours moments in their place: in our tests with r²SCAN, it removed the pairs of MoO₂'s measured structure, and took the real La₂Mo₂O₇ from 9 to 67 meV per atom above the hull. Here such atoms have moments and lie near enough to bond, so those moments, the structure and any gap may be false, and the crystal may seem more stable than it is."]}, "run_times": {"this_property": ["r²SCAN+U single point, 2 runs (spin-polarised): 72 s (76 atoms, 16 k-points) and 2.4 min (152 atoms, 8 k-points) on 16 vCPUs (AMD EPYC)."]}}